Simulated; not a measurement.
{"formula": "KSr2PuBr8", "space_group": "P2/m", "property": "relaxed structure and formation energy", "method": {"name": "r²SCAN+rVV10", "program": "dft", "known_error": "On compounds of Pa to Cm in our tests, with or without rVV10, it missed over 50 measured formation enthalpies by 0.07 to 0.08 eV per atom and 147 volumes by 2.2% on average."}, "notes": ["A learned potential took the relaxation's first steps, and DFT finished it. No distortion of lower symmetry was looked for, except any that an order of spins or orbitals brings, so the crystal may be unstable against one.", "The values with spin–orbit coupling rest on a further run, with no atom moved and the spins started along c. All the others leave it out. With Pa to Cm we haven't tested the coupling's effect on the formation energy against measurement, and it can differ much between functionals and between programs.", "The hull is built from a list of measured and predicted phases of these elements, in the same method. Most of those were relaxed by a learned potential and then loosely by DFT, which in a few left the potential's cell as it was.", "In our tests the cohesive energies of Th to Cm missed by up to 1 eV per atom.", "The density takes Pu's mass number as 244.", "A label such as Br1 counts that element's sites, in the structure's order.", "Our list of phases has no other structure of this formula, so none was compared.", "A partly filled 5f shell has several states in r²SCAN, and a calculation can end in one that is up to 0.1 eV per atom above the lowest, with another gap and another ranking of the magnetic orders.", "The moments on plutonium are the spins alone, without the orbital moment, which opposes the spin and is usually as large or larger. The real moments on plutonium, and their order, may be quite different, or they may vanish. With five 5f electrons plutonium's real moment is about 1 μB at most, and with six it is zero, so a larger spin here doesn't mean a larger real moment.", "Plutonium has no stable isotope, so this crystal is radioactive.", "With spin–orbit coupling a gap in r²SCAN+rVV10 is usually too narrow, so it needn't be nearer the real one than the gap without.", "r²SCAN+rVV10 can choose the wrong magnetic order, or give one to a crystal that really has none."], "caution": "Some of these results are doubtful; see the notes after them.", "values": {"formation_energy_eV_per_atom": -2.131, "energy_above_hull_meV_per_atom": 74, "cohesive_energy_eV_per_atom": 3.83, "band_gap_eV": 1.12, "gap_is_direct": true, "least_direct_gap_eV": 1.12, "density_g_per_cm3": 4.11, "volume_Å3_per_atom": 36.97, "magnetic_order": "ferromagnetic", "kind_of_order_is_decided_in_this_method": false, "net_moment_μB_per_formula_unit": 5.0, "formation_energy_with_spin_orbit_eV_per_atom": -2.12, "band_gap_with_spin_orbit_eV": 0.97, "dimensions_of_bonding": 3, "is_polar": false, "nearest_neighbours_Å": {"Pu–Br": 2.86, "Sr–Br": 2.98, "K–Br": 3.11}, "neighbours": {"K": "6 Br (2 at 3.11 and 4 at 3.23 Å) [KBr₆ octahedron, angles 75 to 105°]", "Sr": "6 Br (2 at 2.98, 2 at 3.05 and 2 at 3.13 Å) [SrBr₆ octahedron, angles 79 to 100°]", "Pu": "6 Br (4 at 2.86 and 2 at 2.92 Å) [PuBr₆ octahedron, angles 86 to 94°]", "Br1": "2 Sr at 2.98 Å and 1 K at 3.11 Å", "Br2": "1 Pu at 2.92 Å and 2 Sr at 3.13 Å", "Br3": "1 Pu at 2.86 Å, 1 Sr at 3.05 Å and 1 K at 3.23 Å"}, "lowest_mixture_of_other_formulas": [{"formula": "SrBr2", "space_group": "P4/n", "share_of_atoms": 0.5, "formation_energy_eV_per_atom": -2.424, "structure_is_from": "the Materials Project"}, {"formula": "K2PuBr5", "space_group": "Pnma", "share_of_atoms": 0.333, "formation_energy_eV_per_atom": -2.012, "structure_is_by_analogy": true}, {"formula": "PuBr3", "space_group": "C2/m", "share_of_atoms": 0.167, "formation_energy_eV_per_atom": -1.936, "structure_is_from": "the Materials Project"}], "energy_above_that_mixture_meV_per_atom": 74}, "structure": {"cell": {"a": 6.782, "b": 9.324, "c": 7.016, "beta": 90.1}, "sites": [["K", "1a", 0, 0, 0], ["Sr", "2l", 0.5, 0.2457, 0.5], ["Pu", "1b", 0, 0.5, 0], ["Br", "2m", 0.2542, 0, 0.3687], ["Br", "2n", 0.2453, 0.5, 0.3426], ["Br", "4o", 0.2464, 0.2757, 0.8557]], "relaxed_in": "r²SCAN+rVV10", "before_relaxation": {"source": "a calculated one from the Alexandria database", "space_group": "P2/m", "cell": {"a": 7.019, "b": 9.411, "c": 7.178, "beta": 90.05}, "sites": [["K", "1a", 0, 0, 0], ["Sr", "2l", 0.5, 0.2473, 0.5], ["Pu", "1b", 0, 0.5, 0], ["Br", "2m", 0.2687, 0, 0.3596], ["Br", "2n", 0.2576, 0.5, 0.3267], ["Br", "4o", 0.2372, 0.2824, 0.8435]]}}, "notes_on_the_results": {"notes": ["Another state ties with parallel spins, which are shown by convention.", "The lowest orders that were compared lie within 1 meV per magnetic atom of each other, so in this method the crystal would order only below about 10 K, if at all, unless other pairs of spins couple more strongly.", "Through its 6 Br, Sr shares edges with 2 Sr, and corners with 4 Pu. Through its 6 Br, Pu shares corners with 8 Sr. That count leaves out K.", "The formation energy is relative to bcc K, fcc Sr (ferromagnetic in r²SCAN+rVV10, unlike the real metal; the moments lower that metal by about 8 meV per Sr atom), distorted δ-Pu (not its usual form, antiferromagnetic in r²SCAN+rVV10, unlike the real metal) and solid Br₂.", "The magnetic order is undecided, since the lowest states are too close to rank with confidence.", "The band gap is direct, at the zone-boundary point k = (0.5, 0, 0). Both edges of the gap belong to the majority spin. The valence bands are as high at the zone-boundary point k = (0, 0.5, 0), to within 0.01 eV. r²SCAN puts the filled 5f levels of plutonium too high and the empty ones too low, so the real gap may be much wider than r²SCAN's, as it was by 1.5 to 2 eV in our tests of three dioxides. Here k is in the reciprocal axes of the conventional cell."]}, "run_times": {"relaxation_and_ground_state": ["The learned potential PET-OMat, first guess at the structure, which DFT may not use (12 atoms): 8 s on 4 vCPUs (Intel Xeon).", "r²SCAN+rVV10 single point, 3 runs (12 atoms, spin-polarised): from 51 s (16 k-points, light settings) to 2.2 min (24 k-points) on 4 vCPUs (Intel Xeon), summing to 3.9 min.", "r²SCAN+rVV10 single point, 7 runs (24 atoms, 8 k-points, spin-polarised, light settings): 11 to 30 s each on 16 vCPUs, summing to 1.8 min.", "r²SCAN+rVV10 relaxation, 4 runs (spin-polarised): from 2.3 min (12 atoms, 96 k-points, 2 steps) to 4.1 min (12 atoms, 24 k-points, 11 steps) on 16 vCPUs (Intel Xeon), summing to 12 min.", "r²SCAN+rVV10 single point with band energies, 3 runs (12 atoms, spin-polarised): from 26 s (16 k-points, bands at 14 k-points) to 58 s (96 k-points, bands at 65 k-points) on 16 vCPUs, summing to 1.9 min.", "r²SCAN+rVV10+SOC single point with band energies, 2 runs (12 atoms, 16 k-points): 3.5 min (bands at 14 k-points) and 8.8 min (with a search for the band edges over many further k-points) on 16 vCPUs (Intel Xeon).", "Together these used 7.6 vCPU-hours."]}}